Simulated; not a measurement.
{"formula": "Cr5Ge3", "space_group": "I4/mcm", "property": "surface energy and work function", "of": {"face": "(1 0 0)", "termination": "Cr, with Ge at 0.99 Å beneath it as cut"}, "method": {"name": "r²SCAN on a slab", "program": "dft", "known_error": "In our r²SCAN tests on four faces of Fe and Ni, work functions were 0.25 to 1.0 eV too low, and Fe's mean surface energy matched measurement; other magnets' are untested."}, "notes": ["The slab was started in the crystal's magnetic order, and no other was tried at the face.", "The surface stress is rough: in our test on one face of a metal, it went from 0.8 to 1.9 N/m with the mesh and the thickness.", "The moments are sizes, for each element's outermost atoms, however deep those lie. Each is within a sphere whose radius is about 0.4 of its atom's shortest bond, so a change in that bond at the face changes the value by that alone.", "The cut isn't flat, but goes round some atoms.", "The cut breaks 33.1 Cr–Ge (2.58 to 2.72 Å) bonds per nm², for the two new faces together.", "The slab is bare and stoichiometric. A learned potential (PET-OMat) chose its cut and starting positions, from which r²SCAN relaxed it. A reconstruction may have been missed, and no other thickness was tried.", "The remaining notes are on the crystal's structure and ground state.", "r²SCAN can give a metal moments that are too large, or that the real one lacks, and can choose the wrong order.", "r²SCAN's large moments on Cr made several metals' volumes over 5% too large in our tests."], "caution": "The crystal's structure or ground state is in some doubt; see the notes after the results.", "structure": {"cell": {"a": 9.737, "c": 4.964}, "sites": [["Cr", "4b", 0, 0.5, 0.25], ["Cr", "16k", 0.0761, 0.2319, 0], ["Ge", "4a", 0, 0, 0.25], ["Ge", "8h", 0.1668, 0.6668, 0]], "relaxed_in": "r²SCAN", "starting_structure": "a calculated one from the Materials Project", "slab": {"atoms": 48, "thickness_A": 14.6, "surface_cell": {"a": 4.96, "b": 9.74, "gamma": 90.0}}}, "values": {"surface_energy_J_per_m2": 1.19, "work_function_eV": 4.16, "tensile_surface_stress_averaged_over_directions_N_per_m": 2.3, "outer_atoms_move_out_from_slab_middle_A": {"Cr": -0.32}, "moment_within_spheres_of_topmost_atoms_μB": {"Cr": 3.42}, "their_moment_within_spheres_in_the_crystal_μB": {"Cr": 3.04}}, "ground_state": {"method": "r²SCAN", "program": "dft", "energy_above_hull_meV_per_atom": 0, "magnetic_order": "antiferromagnetic"}, "notes_on_the_results": {"notes": ["The remaining notes are on the crystal's structure and ground state.", "In its magnetic order, a distortion shifts atoms by up to 0.08 Å, which is averaged out in the structure that is given."]}, "run_times": {"this_property": ["The learned potential PET-OMat, first guess at the structure, which DFT may not use (16 atoms): 7 s on 4 vCPUs (Intel Xeon).", "The learned potential PET-OMat, screening and relaxations of candidate slabs, 3 runs (at most 96 atoms): from 84 s (1 face) to 5.2 min (12 faces) on 16 vCPUs (AMD EPYC), summing to 8.9 min.", "r²SCAN relaxation in a fixed cell, 5 runs (spin-polarised, cell with vacuum): from 2.8 min (32 atoms, 40 k-points, 6 steps) to 8.0 min (64 atoms, 20 k-points, 6 steps) on 16 vCPUs (AMD EPYC), summing to 27 min.", "r²SCAN relaxation in a fixed cell (96 atoms, 15 k-points, spin-polarised, cell with vacuum, 6 steps): 8.3 min on 32 vCPUs (AMD EPYC).", "r²SCAN single point, 10 runs (spin-polarised): from 2.2 min (32 atoms, 88 k-points, cell with vacuum) to 7.9 min (32 atoms, 480 k-points) on 16 vCPUs (AMD EPYC), summing to 49 min.", "r²SCAN single point, 2 runs (spin-polarised, cell with vacuum): 3.5 min (64 atoms, 48 k-points) and 15 min (96 atoms, 32 k-points) on 32 vCPUs.", "Together these used 37 vCPU-hours.", "These runs were for 6 cuts of its faces together."]}}